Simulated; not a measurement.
{"formula": "In2AsP", "space_group": "I-42d", "property": "Pockels effect", "method": {"name": "r²SCAN perturbation theory for χ⁽²⁾, the Raman tensors and the Born charges, and r²SCAN+rVV10 finite displacements for the vibrations at Γ, in a clamped cell at 0 K and at low optical frequency", "program": "The DFT code, with our own scripts for combining those by Veithen, Gonze and Ghosez's formula", "known_error": "The error of these figures isn't known, since our tests against measurement counted no such run."}, "caution": "Some of these results are doubtful; see the notes after them.", "values": {"largest_r_pm_per_V": null, "largest_n3r_pm_per_V": null, "largest_n3r_over_the_permittivity_along_the_field_pm_per_V": null}, "structure": {"cell": {"a": 5.984, "c": 11.958}, "sites": [["In", "8d", 0.2606, 0.25, 0.125], ["As", "4a", 0, 0, 0], ["P", "4b", 0, 0, 0.5]], "relaxed_in": "r²SCAN+rVV10", "starting_structure": "a calculated one from the Alexandria database"}, "ground_state": {"method": "r²SCAN+rVV10", "program": "dft", "energy_above_hull_meV_per_atom": 2, "magnetic_order": "none"}, "notes_on_the_results": {"notes": ["This run failed a check, so its figures are only in these notes, as calculated, and aren't given as values. In r²SCAN+rVV10 the least direct gap is only 0.59 eV, which is too small for us to rely on a response of third order.", "The electrons' response keeps r²SCAN's own gap, which is about 0.6 eV on its k-mesh, though a mesh can miss the band edges. The cell is clamped, as above its acoustic resonances, so the part that a piezoelectric strain adds is left out.", "r in pm/V, with its electrons' and its ions' parts in brackets, and x, y and z along a, b and c: r₄₁ = +2.95 (+4.29, −1.34), r₆₃ = +2.94 (+4.30, −1.36), and symmetry gives the rest.", "The largest coefficient for any polarisation of the light and direction of the field is 3.41 pm/V, for light polarised at θ = 55° from z and φ = 45° from x, and a field at θ = 55° from z and φ = 45° from x. The clamped permittivity along that field is 13.9.", "Of that coefficient, taken as positive, the electrons give +4.96 pm/V and the ions −1.55. The ions' largest parts come from the vibrations at 299 cm⁻¹ (−0.42 pm/V, with its kinetic energy 89% on P and 11% on In), 223 cm⁻¹ (−0.42 pm/V, with 70% on As and 29% on In) and 216 cm⁻¹ (−0.31 pm/V, with 65% on As and 35% on In).", "The electrons' refractive index n at low frequency is 3.318 for light polarised across c and 3.322 along it. A field E changes the refractive index n by −n³rE/2.", "The product n³r reaches 125 pm/V, for about the same light and field as r.", "The ratio of n³r to the clamped permittivity along the field reaches 8.94 pm/V, for about the same light and field as r.", "The remaining notes are on the crystal's structure and ground state.", "At its size, the gap in r²SCAN+rVV10 is typically 20 to 40% too narrow, by our tests, and can be under half the real one."]}, "run_times": {"this_property": ["r²SCAN DFPT Raman tensors and χ⁽²⁾ with their ground state (8 atoms, 4×4×4 k-mesh, 9×9×9 k-mesh for the density and further k-points of its own for the field's response): 9.1 min on 16 vCPUs (AMD EPYC).", "r²SCAN+rVV10 finite-difference Γ-point phonons with their ground state (8 atoms, 200 k-points): 59 s on 16 vCPUs (AMD EPYC).", "r²SCAN DFPT permittivity and Born charges with their ground state (8 atoms, 200 k-points, further k-points of its own for the field's response): 31 s on 16 vCPUs (AMD EPYC).", "Together these used 2.8 vCPU-hours."]}}